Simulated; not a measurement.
{"formula": "BaMg2Pt3", "space_group": "P6/mmm", "property": "plasma frequency and Fermi velocity", "method": {"name": "r²SCAN", "program": "The DFT code and BoltzTraP2 26.3.1", "known_error": "In our tests on 28 metals, its plasma frequencies missed the measured ones by 13% in the median and were mostly too high, most of all in the magnets Fe and FeSn, at 1.7 and 2.6 times the measured."}, "notes": ["BoltzTraP2 interpolated the bands from 171 irreducible k-points. The sums over the Fermi surface are at 300 K, without spin–orbit coupling. The plasma frequency is Drude's, unscreened. All electrons are taken to have one mean free path λ, which isn't calculated. Correlations that make electrons heavier are left out."], "structure": {"cell": {"a": 5.796, "c": 4.152}, "sites": [["Ba", "1a", 0, 0, 0], ["Mg", "2c", "1/3", "2/3", 0], ["Pt", "3g", 0.5, 0, 0.5]], "relaxed_in": "r²SCAN", "starting_structure": "a calculated one from the Alexandria database"}, "values": {"plasma_frequency_eV": 4.92, "rms_fermi_velocity_1e5_m_per_s": 6.99, "resistivity_times_mean_free_path_1e-16_ohm_m2": 14.9, "lowest_plasma_frequency_eV": 3.89, "highest_plasma_frequency_eV": 6.51, "resistivity_times_mean_free_path_along_best_axis_1e-16_ohm_m2": 9.6, "resistivity_times_mean_free_path_along_worst_axis_1e-16_ohm_m2": 20.4}, "ground_state": {"method": "r²SCAN", "program": "dft", "energy_above_hull_meV_per_atom": 98, "magnetic_order": "none"}, "notes_on_the_results": {"notes": ["The plasma frequency is 3.89 eV in the ab plane and 6.51 along c, with a root mean square of 4.92. On their own k-mesh, these sums have 0.38 states per eV and atom at the Fermi level.", "The resistivity times λ is 20.4 × 10⁻¹⁶ Ω m² in the ab plane and 9.60 along c, with a harmonic mean of 14.9."]}, "run_times": {"this_property": ["r²SCAN single point with band energies, 2 runs (6 atoms, 490 k-points): 28 s (bands at 60 k-points) and 31 s (bands at 171 k-points) on 4 vCPUs (Intel Xeon).", "r²SCAN single point with band energies (6 atoms, 490 k-points, bands at 320 k-points): 18 s on 16 vCPUs (Intel Xeon).", "BoltzTraP2, band interpolation and Boltzmann transport, 2 runs (6 atoms, 6 bands): 6 s (60 irreducible k-points) and 7 s (171 irreducible k-points) on 4 vCPUs (AMD EPYC).", "Together these used 9.6 vCPU-minutes."]}}